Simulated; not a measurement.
{"property": "how strain changes a point defect's energies", "host": "C54 TiSi2", "formula": "TiSi2", "defect": "Fe on a site of Ti", "symbol": "Fe_Ti", "method": "Plane-wave PAW DFT, in a supercell of 96 sites with 4×4×4 k-points, Methfessel–Paxton smearing of 0.2 eV and the defect's own symmetry, at 0 K and without vibrations, dispersion or spin–orbit coupling. It started on that site and was rattled and relaxed, and no other site was searched. PBEsol relaxed the atoms to 0.005 eV/Å without strain, and to 0.01 at each strain of the series. r²SCAN and RPBE each moved the atoms again, without strain. Each method has its own lattice and elastic constants, and its cutoff's middle is 390 eV in PBEsol, 570 eV in r²SCAN and 390 eV in RPBE. Each relaxed cell was searched for lower electronic states of that symmetry. A strained one starts from the unstrained structure and magnetic order, so another form may come lower under strain. Dipoles come from the stress less the perfect supercell's, averaged over the defect's own symmetry.", "known_error": "On about 4×4×4 k-points the main method (PBEsol, or RPBE in Fe, Co and Ni) missed 63 measured volumes of solutes and vacancies in elemental metals by just over 25% of their mean size on average, with every clear sign right, which narrowly fails a mark that was set beforehand. It was worst in iron and for both vacancies that were checked, whose contractions came out about twice the measured ones. No compound was checked. The series' departures from straight lines depend on the k-mesh, and are unsure.", "definitions": "Strain and stress are positive in tension. The conventional cell's a lies along x and its b in the plane of x and y, and tensors are listed as xx, yy, zz, yz, xz and xy. The elastic dipole is minus the formation energy's slope in the strain, with the atoms' chemical potentials fixed. The relaxation volume is that energy's slope in the pressure, where 1 Å³ is 6.24 meV/GPa. It's the crystal's change of volume at a fixed number of sites. An atom's listed neighbours are only its nearest, and may leave out bonds that are over about a tenth longer. Under biaxial strain the crystal is a film on the named plane with a free face, and under uniaxial stress a bar along the named direction with free sides, both by linear elasticity.", "notes": ["In this host the slopes under biaxial strain or uniaxial stress may depend on the k-mesh. In three of eight repeats on a finer k-mesh in non-cubic metals, a single defect's slope under biaxial strain or uniaxial stress moved by 12 to 17%, while its volume held."], "host_crystal": {"space_group": "Fddd", "a_b_c_Å": {"PBEsol": [4.761, 8.179, 8.499], "r²SCAN": [4.779, 8.228, 8.52], "RPBE": [4.836, 8.321, 8.611]}, "volume_per_atom_Å3": {"PBEsol": 13.79, "r²SCAN": 13.96, "RPBE": 14.44}, "bulk_modulus_GPa": {"PBEsol": 151, "r²SCAN": 147, "RPBE": 133}, "elastic_constants_in_PBEsol_GPa": {"C11": 336, "C12": 31, "C13": 87, "C22": 338, "C23": 27, "C33": 428, "C44": 76, "C55": 111, "C66": 124}}, "structure_in_PBEsol": {"point_group_within_0.04_Å": "222", "in_words": "One Fe has 4 Si at 2.46 Å and 6 Si at 2.73 to 2.75 Å, and lies on a site of Ti, which in the perfect crystal has 10 neighbours at a mean 2.66 Å.", "nearest_atoms_Å": ["Fe 0.00 0.00 0.00", "Si -1.16 0.71 -2.06", "Si 1.16 0.71 2.06", "Si -1.16 -0.71 2.06", "Si 1.16 -0.71 -2.06", "Si 0.00 -2.73 0.00", "Si 0.00 2.73 0.00", "Si -2.39 -1.35 -0.02", "Si -2.39 1.35 0.02", "Si 2.39 -1.35 0.02", "Si 2.39 1.35 -0.02"]}, "change_in_the_cell's_moment_μB": {"PBEsol": 0.0, "r²SCAN": 1.5, "RPBE": 0.0}, "guest's_moment_μB": {"PBEsol": 0.0, "r²SCAN": 2.0, "RPBE": 0.0}, "Bader_charges_and_volumes_in_PBEsol": "Fe -0.15 e and 12.7 Å³; the perfect host's Si -0.54 e and 15.6 Å³; the perfect host's Ti +1.08 e and 10.2 Å³", "elastic_dipole_eV": {"PBEsol": [-8.8, -7.1, -8.1, 0.0, 0.0, 0.0], "r²SCAN": [-7.5, -4.5, -6.4, 0.0, 0.0, 0.0], "RPBE": [-8.1, -5.9, -7.7, 0.0, 0.0, 0.0]}, "relaxation_volume_Å3": {"PBEsol": -8.4, "r²SCAN": -6.5, "RPBE": -8.5}, "slopes_of_the_formation_energy": {"meV_per_%_of_biaxial_strain": {"(0 0 1)": {"PBEsol": 137, "r²SCAN": 103, "RPBE": 119}}, "meV_per_%_of_strain_under_uniaxial_stress": {"[1 0 0]": {"PBEsol": 66, "r²SCAN": 60, "RPBE": 62}}}, "agreement_of_the_methods": "Each of the defect's volumes and slopes has 3 methods. Of the 3 that aren't close to zero, they agree on every sign, and their range is a median 24% of the largest size.", "series_in_PBEsol": {"hydrostatic_pressure": {"volume_change_%": [-1.5, 0.0, 1.5], "pressure_GPa": [2.35, 0.0, -2.19], "defect": {"change_in_formation_energy_meV": [-122, 0, 116], "mean_distance_from_Fe_to_its_10_nearest_Si_Å": [2.616, 2.629, 2.643]}}, "biaxial_strain_on_(0 0 1)": {"strain_%": [-2.0, -1.0, 0.0, 1.0, 2.0], "stress_GPa": [-7.89, -3.73, 0.0, 3.33, 6.28], "volume_change_per_unit_strain": 1.73, "defect": {"change_in_formation_energy_meV": [-322, -150, 0, 124, 227], "mean_distance_from_Fe_to_its_10_nearest_Si_Å": [2.589, 2.609, 2.629, 2.649, 2.669]}}, "uniaxial_stress_along_[1 0 0]": {"strain_%": [-1.0, 0.0, 1.0], "stress_GPa": [-3.27, 0.0, 3.06], "volume_change_per_unit_strain": 0.73, "defect": {"change_in_formation_energy_meV": [-72, 0, 62], "mean_distance_from_Fe_to_its_10_nearest_Si_Å": [2.62, 2.629, 2.638]}}}, "run_times": ["PBEsol relaxation, in the DFT code (96 atoms): 44 s on 32 vCPUs (Intel Xeon).", "PBEsol relaxation and search for lower states of the perfect supercell, in the DFT code (96 atoms): 91 s on 32 vCPUs (AMD EPYC).", "PBEsol relaxation and search for lower states, in the DFT code (96 atoms): 224 s on 32 vCPUs (Intel Xeon).", "PBEsol relaxations and searches for lower states under strain of the perfect supercell, in the DFT code, 3 runs (96 atoms): 197 to 378 s each on 32 vCPUs (AMD EPYC).", "PBEsol relaxations and searches for lower states under strain, in the DFT code, 3 runs (96 atoms): 429 to 1,187 s each on 32 vCPUs (Intel Xeon).", "r²SCAN relaxation and search for lower states of the perfect supercell, in the DFT code (96 atoms): 141 s on 32 vCPUs (AMD EPYC).", "r²SCAN relaxation and search for lower states, in the DFT code (96 atoms): 436 s on 32 vCPUs (Intel Xeon).", "RPBE relaxation and search for lower states of the perfect supercell, in the DFT code (96 atoms): 89 s on 32 vCPUs (AMD EPYC).", "RPBE relaxation and search for lower states, in the DFT code (96 atoms): 700 s on 32 vCPUs (Intel Xeon)."]}